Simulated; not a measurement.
{"formula": "Lu2SiO5", "space_group": "P2_1/c", "property": "point defect", "of": {"defect": "Mg on Lu's site", "site": ["Lu", "4e", 0.0328, 0.1187, 0.2296]}, "method": {"name": "DD-RSH-CAM supercell at one k-point, with the atoms held where r²SCAN left them after a search in PBEsol, and corrected for its size", "program": "VASP 6.6.1, with our DFT code for the band gap and the permittivities, and pydefect 0.10.1 for the correction", "known_error": "Four deep acceptors' levels were 0.4 to 1.2 eV deeper than measured."}, "notes": ["Charges from +1 to −1 were calculated, in a supercell of 128 atoms whose images lie 12.1 Å apart. There, at one mean-value k-point, away from Γ, VASP relaxed eleven defect structures with PBEsol, and then, with r²SCAN, the best at each charge that the defect held. A relaxation stops, often at its first step in the second functional, once it is predicted to gain under 4 meV more in the first or 8 meV in the second, and that gain is counted. One that runs out of steps may have up to 50 meV left. The size correction (after Kumagai and Oba) uses a static permittivity of 10.6 to 12.7 by axis. Of two sites it is on the one that is lowest at a charge of −1, by 0.47 eV in PBEsol. Its other charges were started only there, and on another site its levels may differ.", "This Mg has no valence electron left to give once the defect's charge is −1, so at +1 the further holes are on the host's atoms. Only the nearest neighbours are listed, so longer bonds may be left out.", "The remaining notes are on the crystal's structure and ground state.", "A real form can lie above another if it is made at high pressure or temperature. DFT can also misrank two forms, as r²SCAN puts rutile above anatase, and hcp Co above bcc.", "The gap in r²SCAN is typically 20 to 30% too narrow, by our tests."], "caution": "Some of these results are doubtful; see the notes after them.", "structure": {"cell": {"a": 9.044, "b": 6.636, "c": 6.609, "beta": 101.55}, "sites": [["Lu", "4e", 0.0328, 0.1187, 0.2296], ["Lu", "4e", 0.3557, 0.141, 0.0082], ["Si", "4e", 0.2978, 0.5966, 0.0002], ["O", "4e", 0.1081, 0.1216, 0.925], ["O", "4e", 0.1152, 0.6455, 0.9769], ["O", "4e", 0.2884, 0.0599, 0.3023], ["O", "4e", 0.3565, 0.0632, 0.6842], ["O", "4e", 0.3993, 0.704, 0.5031]], "relaxed_in": "r²SCAN", "starting_structure": "a measured one from the Crystallography Open Database"}, "values": {"host_band_gap_eV": 8.0, "stable_charges": [1, 0, -1], "further_charges_may_be_stable": true, "transition_levels": [{"charges": "+1/0", "above_valence_band_eV": 1.52, "below_conduction_band_eV": 6.48}, {"charges": "0/-1", "above_valence_band_eV": 1.79, "below_conduction_band_eV": 6.21}]}, "ground_state": {"method": "r²SCAN", "program": "our DFT code", "energy_above_hull_meV_per_atom": 19, "magnetic_order": "none"}, "notes_on_the_results": {"notes": ["VASP then ran DD-RSH-CAM on three of the defect's structures and on the perfect cell, with the atoms held. Those are the states that were stable in r²SCAN or might become so, and the hybrid hasn't tested any other charge. The valence-band top is the perfect cell's highest level, moved by r²SCAN's step from its k-point to the true top, and the gap of 8.0 eV is DD-RSH-CAM's by our DFT code. DD-RSH-CAM's share of exact exchange falls from 100% at short range to 29% at long range, which is the inverse of the crystal's electronic permittivity, and is half way between at 0.3 Å.", "As the Fermi level rises through the gap, the defect's charge goes from +1 to 0, then −1. (+1/0) lies 1.52 eV above the valence-band top and 6.48 eV below the conduction-band bottom. (0/−1) lies 1.79 eV above the valence-band top and 6.21 eV below the conduction-band bottom.", "Counting from the valence-band top, the study from r²SCAN's energies, in HSE06's gap of 6.3 eV, has (0/−1) at 0.98 eV. That puts (0/−1) 5.37 eV below HSE06's conduction-band bottom. That study's energy at a charge of 0 isn't plain r²SCAN's, whose self-interaction tends to spread a carrier. The trapped hole's energy is taken from its orbital, as calculated in the same structure without that carrier.", "At a charge of −1, it has 5 O at 2.05 to 2.22 Å, where Lu had 7 O at 2.17 to 2.57 Å (of which 2 O are now 2.88 to 3.02 Å away), and lies 0.3 Å off the site. At a charge of 0, with one unpaired electron and 77% of the atoms' spin on one O, it has 5 O at 2.00 to 2.38 Å, where Lu had 7 O at 2.17 to 2.57 Å (of which 2 O are now 2.62 to 3.12 Å away), and lies 0.5 Å off the site. At a charge of +1, it has 5 O at 1.92 to 2.21 Å, where Lu had 7 O at 2.17 to 2.57 Å (of which 2 O are now 2.63 to 3.05 Å away), and lies 0.6 Å off the site, and one O atom has moved 1.1 Å towards the defect's site, and two O have formed a bond of 1.53 Å.", "At a charge of +1, DD-RSH-CAM leaves a force of 1.4 eV/Å, net of any in the perfect cell, on an atom, so that state might gain up to some tenths of an eV by relaxing. With self-interaction taken out, the study in r²SCAN traps a hole 0.98 eV from the valence-band top, at a charge of 0. Methods can differ by half an eV or more on such a carrier, even on one structure.", "No starting structure put a second hole into the first one's distortion, so a state with two may lie lower than any here, which would deepen its level or add one.", "In the study in r²SCAN, the last hole at a charge of +1 is bound hardly more deeply, if at all, than one that traps itself in the perfect crystal, which gains 0.69 eV with its self-interaction avoided. So it may belong or pass to the host, and that charge may not be stable. In our tests on nine oxides of Zn, Cd or main-group metals, DD-RSH-CAM's gap was always wider than the measured one, by 0.7 eV on average. So this gap may be too wide, and levels may lie nearer one edge or both than is given.", "The remaining notes are on the crystal's structure and ground state.", "The crystal lies 19 meV per atom above another structure of this formula, a measured one (COD 2300211) in space group C2/c."]}, "run_times": {"this_property": ["Our DFT code, r²SCAN DFPT permittivity and Born charges with their ground state (32 atoms, 24 k-points, further k-points of its own for the field's response): 34 s on 16 vCPUs (AMD EPYC).", "Our DFT code, RPA@r²SCAN dielectric matrix at one q-point with its ground state (32 atoms, 2 k-points, 1,621 empty bands, 150 eV screening cutoff): 1.7 min on 16 vCPUs (Intel Xeon).", "Our DFT code, DD-RSH-CAM single point (32 atoms, 18 k-points): 2.4 min on 16 vCPUs (Intel Xeon).", "Our DFT code, DD-RSH-CAM's screened stand-in single point with band energies (32 atoms, 18 k-points, bands at 2 k-points): 3.6 min on 16 vCPUs (AMD EPYC).", "Our DFT code, r²SCAN single point (32 atoms, 24 k-points): 24 s on 4 vCPUs (AMD EPYC).", "Our DFT code, HSE06 single point with band energies (32 atoms, 18 k-points, bands at 2 k-points): 2.9 min on 16 vCPUs (AMD EPYC).", "Our DFT code, r²SCAN single point with band energies (32 atoms, 54 k-points, bands at 4 k-points): 13 s on 16 vCPUs (AMD EPYC).", "Our DFT code, r²SCAN DFPT Γ-point phonons, permittivity and Born charges with their ground state (32 atoms, 24 k-points, further k-points of its own for the field's response): 2.2 min on 16 vCPUs (AMD EPYC).", "pydefect, finite-size charge corrections, 23 runs: 2 to 9 s each on 4 vCPUs, summing to 1.7 min.", "Its runs, timed or not, include those on the perfect crystal, and the semilocal search for the defect's structures."]}}